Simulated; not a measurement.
{"formula": "Cs3Li2PuBr9", "space_group": "P-3m1", "property": "relaxed structure and formation energy", "method": {"name": "r²SCAN+rVV10", "program": "dft", "known_error": "On compounds of Pa to Cm in our tests, with or without rVV10, it missed over 50 measured formation enthalpies by 0.07 to 0.08 eV per atom and 147 volumes by 2.2% on average."}, "notes": ["A learned potential took the relaxation's first steps, and DFT finished it. No distortion of lower symmetry was looked for, except any that an order of spins or orbitals brings, so the crystal may be unstable against one.", "The values with spin–orbit coupling rest on a further run, with no atom moved and the spins started along c. All the others leave it out. With Pa to Cm we haven't tested the coupling's effect on the formation energy against measurement, and it can differ much between functionals and between programs.", "The hull is built from a list of measured and predicted phases of these elements, in the same method. Most of those were relaxed by a learned potential and then loosely by DFT, which in a few left the potential's cell as it was.", "In our tests the cohesive energies of Th to Cm missed by up to 1 eV per atom.", "The density takes Pu's mass number as 244.", "A label such as Cs1 counts that element's sites, in the structure's order.", "The formation energy is relative to bcc Cs, bcc Li, distorted δ-Pu (not its usual form, antiferromagnetic in r²SCAN+rVV10, unlike the real metal) and solid Br₂.", "Our list of phases has no other structure of this formula, so none was compared.", "A partly filled 5f shell has several states in r²SCAN, and a calculation can end in one that is up to 0.1 eV per atom above the lowest, with another gap and another ranking of the magnetic orders.", "The moments on plutonium are the spins alone, without the orbital moment, which opposes the spin and is usually as large or larger. The real moments on plutonium, and their order, may be quite different, or they may vanish.", "Plutonium has no stable isotope, so this crystal is radioactive.", "Its gap is called direct or indirect in the zone of the magnetic cell, which is twice as large as the crystal's primitive cell and folds its bands. r²SCAN puts the filled 5f levels of plutonium too high and the empty ones too low, so the real gap may be much wider than r²SCAN's, as it was by 1.5 to 2 eV in our tests of three dioxides.", "r²SCAN+rVV10 can choose the wrong magnetic order, or give one to a crystal that really has none."], "values": {"formation_energy_eV_per_atom": -1.864, "energy_above_hull_meV_per_atom": 17, "cohesive_energy_eV_per_atom": 3.37, "band_gap_eV": 0.54, "gap_is_direct": true, "least_direct_gap_eV": 0.54, "density_g_per_cm3": 4.59, "volume_Å3_per_atom": 33.17, "magnetic_order": "antiferromagnetic", "kind_of_order_is_decided_in_this_method": true, "net_moment_μB_per_formula_unit": 0.0, "formation_energy_with_spin_orbit_eV_per_atom": -1.871, "band_gap_with_spin_orbit_eV": 0.64, "dimensions_of_bonding": 3, "is_polar": false, "nearest_neighbours_Å": {"Li–Br": 2.47, "Pu–Br": 2.75, "Cs–Br": 3.7}, "neighbours": {"Cs1": "12 Br (6 at 3.86 and 6 at 3.92 Å) [CsBr₁₂ cuboctahedron]", "Cs2": "12 Br (3 at 3.70, 6 at 3.87 and 3 at 4.11 Å) and 1 Li at 4.01 Å [CsBr₁₂ cuboctahedron]", "Li": "6 Br (3 at 2.47 and 3 at 3.10 Å) [LiBr₆ octahedron, uneven bonds, angles 77 to 103°]", "Pu": "6 Br at 2.75 Å [PuBr₆ octahedron]", "Br1": "2 Li at 2.47 Å (180° apart) and 4 Cs (2 at 3.70 and 2 at 3.86 Å)", "Br2": "1 Pu at 2.75 Å, 1 Li at 3.10 Å and 4 Cs (2 at 3.87, 1 at 3.92 and 1 at 4.11 Å)"}, "lowest_mixture_of_other_formulas": [{"formula": "Cs2PuBr6", "space_group": "Fm-3m", "share_of_atoms": 0.6, "formation_energy_eV_per_atom": -1.905, "structure_is_by_analogy": true}, {"formula": "Cs3Li2Br5", "space_group": "Imm2", "share_of_atoms": 0.222, "formation_energy_eV_per_atom": -1.931, "structure_is_from": "the Materials Project"}, {"formula": "LiBr", "space_group": "Fm-3m", "share_of_atoms": 0.178, "formation_energy_eV_per_atom": -1.736, "structure_is_from": "the Materials Project"}], "energy_above_that_mixture_meV_per_atom": 17}, "structure": {"cell": {"a": 7.722, "c": 9.637}, "sites": [["Cs", "1a", 0, 0, 0], ["Cs", "2d", "1/3", "2/3", 0.307], ["Li", "2d", "1/3", "2/3", 0.8904], ["Pu", "1b", 0, 0, 0.5], ["Br", "3e", 0.5, 0, 0], ["Br", "6i", 0.1673, 0.8327, 0.6657]], "relaxed_in": "r²SCAN+rVV10", "before_relaxation": {"source": "a calculated one from the Alexandria database", "space_group": "P-3m1", "cell": {"a": 7.983, "c": 9.966}, "sites": [["Cs", "1a", 0, 0, 0], ["Cs", "2d", "1/3", "2/3", 0.3077], ["Li", "2d", "1/3", "2/3", 0.9052], ["Pu", "1b", 0, 0, 0.5], ["Br", "3e", 0.5, 0, 0], ["Br", "6i", 0.1637, 0.8363, 0.6593]]}}, "notes_on_the_results": {"notes": ["Through its 6 Br, Li shares corners with 3 Li (Li–Br–Li 180°) and 3 Pu. Through its 6 Br, Pu shares corners with 6 Li. That count leaves out Cs.", "The spins lie 7.7 Å or more apart and hardly couple, so they would be paramagnetic at all but the lowest temperatures.", "Spin–orbit coupling changes the gap by at most a third, and on average narrows the direct gaps by under a third of the least one, so the bands are taken not to be inverted by it."]}, "run_times": {"relaxation_and_ground_state": ["The learned potential PET-OMat, first guess at the structure, which DFT may not use (15 atoms): 10 s on 4 vCPUs (Intel Xeon).", "r²SCAN+rVV10 single point, 2 runs (15 atoms, spin-polarised): 52 s (36 k-points, light settings) and 89 s (18 k-points) on 4 vCPUs (Intel Xeon).", "r²SCAN+rVV10 single point, 7 runs (spin-polarised): from 16 s (15 atoms, 4×4×4 k-mesh, light settings) to 2.6 min (30 atoms, 72 k-points) on 16 vCPUs, summing to 6.5 min.", "r²SCAN+rVV10 relaxation (15 atoms, 36 k-points, spin-polarised, 8 steps): 3.3 min on 16 vCPUs (Intel Xeon).", "r²SCAN+rVV10 single point with band energies, 3 runs (30 atoms, spin-polarised): from 96 s (18 k-points, bands at 12 k-points) to 3.1 min (72 k-points, bands at 20 k-points) on 16 vCPUs, summing to 7.0 min.", "r²SCAN+rVV10+SOC single point with band energies, 2 runs (30 atoms, 18 k-points): 6.5 min (bands at 12 k-points) and 1.9 h (with a search for the band edges over many further k-points) on 16 vCPUs.", "Together these used 37 vCPU-hours."]}}